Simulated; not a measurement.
{"formula": "AcOBr", "space_group": "P4/nmm", "property": "lattice thermal conductivity", "of": {"temperature_K": 300}, "method": {"name": "the phonons' Boltzmann equation with three-phonon, four-phonon and isotope scattering, and wave-like tunnelling between branches, on forces from r²SCAN", "program": "The DFT code, phono3py 4.13 and FourPhonon 1.3, with our own scripts for the force constants", "known_error": "In our test of r²SCAN near 300 K on 44 crystals that are bonded in three dimensions, it lay typically 13% above single crystals' measured values and 50% above polycrystals', and one in ten was off by a factor of 2."}, "notes": ["The conductivity is a mean over directions, for the perfect lattice as it is at 0 K, whether or not that survives to this temperature.", "The force constants were fitted to the forces in 108 randomly displaced supercells, with Born charges found by perturbation theory with r²SCAN.", "The strongest bonds set the cubic forces' share, which says little of a loosely held atom.", "The carriers' medians are weighted by the heat that each mode carries, and that of the free path needn't be the product of the other two. These medians follow whichever modes still carry the heat, so more scattering can raise them.", "The carriers' speed along a direction is only its part that way, and the figures that name no direction are of the mean.", "Branches are counted from the lowest at each wavevector.", "The phonons' mesh has 2,025 wavevectors, and a listed mode's share of the heat is that of all its equivalent wavevectors together. The modes nearest Γ also stand for the longer waves that the mesh misses, so their shares, and those of the lowest frequencies, depend on the mesh.", "Tunnelling between branches is in the conductivity, and is left out of the shares of the heat and of the medians.", "The grains' walls are taken to scatter every phonon. The values by axis within one grain include tunnelling.", "Ac is taken as one isotope, and the defects that radioactive decay leaves in a real crystal, which lower its conductivity, are left out.", "Wavevectors q are in the reciprocal axes of the conventional cell.", "The vibrations are calculated without spin–orbit coupling, which can shift them with such heavy atoms.", "The remaining notes are on the crystal's structure and ground state.", "The gap in r²SCAN is typically 20 to 30% too narrow, by our tests.", "With spin–orbit coupling a gap in r²SCAN is usually too narrow, so it needn't be nearer the real one than the gap without."], "caution": "Some of these results are doubtful; see the notes after them.", "structure": {"origin_choice": 2, "cell": {"a": 4.307, "c": 7.602}, "sites": [["Ac", "2c", 0.25, 0.25, 0.1642], ["O", "2a", 0.75, 0.25, 0], ["Br", "2c", 0.25, 0.25, 0.6363]], "relaxed_in": "r²SCAN", "starting_structure": "a measured one from the Crystallography Open Database"}, "values": {"conductivity_W_per_m_K": 5.0, "conductivity_by_axis_W_per_m_K": {"a": 6.7, "b": 6.7, "c": 1.5}, "isotopically_pure_conductivity_W_per_m_K": 5.0, "conductivity_in_100_nm_grains_W_per_m_K": 3.9, "conductivity_by_axis_within_one_100_nm_grain_W_per_m_K": {"a": 5.2, "b": 5.2, "c": 1.2}, "frequency_below_which_heat_is_carried_in_100_nm_grains_cm-1": {"50%": 69, "90%": 323}, "percent_of_heat_by_the_lowest_three_branches_in_100_nm_grains": 60, "lattice_thermal_diffusivity_mm2_per_s": 3.1, "isochoric_heat_capacity_MJ_per_m3_K": 1.61, "heat_carriers": {"median_free_path_nm": 19, "median_speed_km_per_s": 1.9, "median_lifetime_ps": 11, "percent_of_heat_capacity_that_carries_half_the_heat": 5.8}, "heat_carriers_along_the_best_direction": {"median_speed_km_per_s": 1.6, "median_lifetime_ps": 11, "percent_of_heat_capacity_that_carries_half_the_heat": 3.6}, "heat_carriers_along_the_worst_direction": {"median_speed_km_per_s": 0.85, "median_lifetime_ps": 13, "percent_of_heat_capacity_that_carries_half_the_heat": 1.5}, "frequency_below_which_heat_is_carried_cm-1": {"50%": 62, "90%": 313}, "percent_of_heat_by_frequency_cm-1": {"0 to 50": 37, "50 to 100": 41, "100 to 150": 7, "150 to 200": 0, "200 to 250": 0, "250 to 300": 2, "300 to 350": 9, "over 350": 4}, "percent_of_heat_by_branch": {"1": 19, "2": 25, "3": 23, "4": 1, "5": 4, "6": 3, "7 to 18": 25}, "modes_that_carry_the_most_heat": [{"branch": 3, "at": "q = (1/15, 0, 0)", "equivalent_wavevectors": 4, "frequency_cm-1": 20, "speed_km_per_s": 3.9, "lifetime_ps": 100, "percent_of_heat": 3.4}, {"branch": 2, "at": "q = (1/15, 1/15, 0)", "equivalent_wavevectors": 4, "frequency_cm-1": 17, "speed_km_per_s": 2.2, "lifetime_ps": 190, "percent_of_heat": 1.9}, {"branch": 3, "at": "q = (2/15, 1/15, 1/9)", "equivalent_wavevectors": 16, "frequency_cm-1": 47, "speed_km_per_s": 3.4, "lifetime_ps": 17, "percent_of_heat": 1.1}, {"branch": 3, "at": "q = (1/15, 0, 1/9)", "equivalent_wavevectors": 8, "frequency_cm-1": 25, "speed_km_per_s": 3.6, "lifetime_ps": 23, "percent_of_heat": 1.1}, {"branch": 3, "at": "q = (1/15, 1/15, 1/9)", "equivalent_wavevectors": 8, "frequency_cm-1": 33, "speed_km_per_s": 3.7, "lifetime_ps": 20, "percent_of_heat": 0.9}, {"branch": 2, "at": "q = (2/15, 1/15, 1/9)", "equivalent_wavevectors": 16, "frequency_cm-1": 29, "speed_km_per_s": 2.3, "lifetime_ps": 29, "percent_of_heat": 0.9}, {"branch": 3, "at": "q = (2/15, 1/15, 0)", "equivalent_wavevectors": 8, "frequency_cm-1": 45, "speed_km_per_s": 3.6, "lifetime_ps": 22, "percent_of_heat": 0.8}, {"branch": 3, "at": "q = (1/15, 1/15, 0)", "equivalent_wavevectors": 4, "frequency_cm-1": 30, "speed_km_per_s": 4.0, "lifetime_ps": 28, "percent_of_heat": 0.8}], "heat_capacity_weighted_anharmonic_linewidth_percent_of_frequency": 1.2, "cubic_forces_at_classical_thermal_displacements_percent_of_harmonic": 14, "four_phonon_percent_of_heat_carrying_phonons_scattering": 12, "tunnelling_percent_of_conductivity": 2}, "ground_state": {"method": "r²SCAN", "program": "dft", "energy_above_hull_meV_per_atom": 0, "magnetic_order": "none"}, "notes_on_the_results": {"notes": ["The conductivity would be 19% higher without four-phonon scattering, and 2% lower in the relaxation-time approximation.", "Our own correction for the longest sound waves, which phono3py's mesh samples poorly, gives 5% of the conductivity.", "By the fitted force constants, the lowest optical mode at Γ is 85 cm⁻¹, moving the atoms mostly perpendicular to c, with 75% of its kinetic energy on Br and 25% on Ac; and the lowest mode of the waves that double the cell, at Z, is 32 cm⁻¹, moving the atoms mostly perpendicular to c, with 87% of its kinetic energy on Ac. Under 40 cm⁻¹ the fit can be off by tens of cm⁻¹, and can hide a weak instability. A mode can be low because its atoms are heavy, so these shares needn't show which atom is held most loosely.", "A separate calculation of its harmonic spectrum, by frozen waves, found no imaginary mode at its own wavevectors."]}, "run_times": {"this_property": ["Drawing of randomly displaced supercells: 1 s on 4 vCPUs (AMD EPYC).", "r²SCAN single point, 112 runs: from 13 s (18 atoms, 6 k-points) to 54 s (30 atoms, 2×2×2 k-mesh) on 4 vCPUs (AMD EPYC), summing to 55 min.", "r²SCAN DFPT permittivity and Born charges with their ground state (6 atoms, 64 k-points, 64-point k-mesh for the field's response in a reduced basis, 384-point k-mesh for the sum of the electric susceptibility): 98 s on 4 vCPUs (AMD EPYC).", "phono3py and FourPhonon, phonon Boltzmann transport with three-phonon scattering and randomly sampled four-phonon processes, after a fit of force constants to given forces (6 atoms, 2,025 three-phonon q-points): 3.3 min on 16 vCPUs (Intel Xeon).", "Together these used 4.6 vCPU-hours."]}}